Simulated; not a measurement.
{"formula": "Zr5Pb3Sn", "space_group": "P6_3/mcm", "property": "plasma frequency and Fermi velocity", "method": {"name": "r²SCAN", "program": "The DFT code and BoltzTraP2 26.3.1", "known_error": "In our tests on 28 metals, its plasma frequencies missed the measured ones by 13% in the median and were mostly too high, most of all in the magnets Fe and FeSn, at 1.7 and 2.6 times the measured."}, "notes": ["BoltzTraP2 interpolated the bands from 5239 irreducible k-points. The sums over the Fermi surface are at 300 K, without spin–orbit coupling. The plasma frequency is Drude's, unscreened. All electrons are taken to have one mean free path λ, which isn't calculated. Correlations that make electrons heavier are left out."], "structure": {"cell": {"a": 8.925, "c": 6.017}, "sites": [["Zr", "4d", "1/3", "2/3", 0], ["Zr", "6g", 0.2776, 0, 0.25], ["Pb", "6g", 0.6134, 0, 0.25], ["Sn", "2b", 0, 0, 0]], "relaxed_in": "r²SCAN", "starting_structure": "a calculated one from the Materials Project"}, "values": {"plasma_frequency_eV": 2.8, "rms_fermi_velocity_1e5_m_per_s": 3.66, "resistivity_times_mean_free_path_1e-16_ohm_m2": 24.3, "lowest_plasma_frequency_eV": 2.27, "highest_plasma_frequency_eV": 3.64, "resistivity_times_mean_free_path_along_best_axis_1e-16_ohm_m2": 15.6, "resistivity_times_mean_free_path_along_worst_axis_1e-16_ohm_m2": 33.6}, "ground_state": {"method": "r²SCAN", "program": "dft", "energy_above_hull_meV_per_atom": 0, "magnetic_order": "none"}, "notes_on_the_results": {"notes": ["The plasma frequency is 2.27 eV in the ab plane and 3.64 along c, with a root mean square of 2.80. On their own k-mesh, these sums have 0.52 states per eV and atom at the Fermi level.", "The resistivity times λ is 33.6 × 10⁻¹⁶ Ω m² in the ab plane and 15.6 along c, with a harmonic mean of 24.3."]}, "run_times": {"this_property": ["r²SCAN single point with band energies, 18 runs (18 atoms, 175 k-points): from 11 s (bands at 30 k-points) to 1.9 min (bands at 1,048 k-points) on 16 vCPUs (AMD EPYC), summing to 20 min.", "BoltzTraP2, band interpolation and Boltzmann transport, 6 runs (18 atoms, 9 bands): from 3 s (30 irreducible k-points) to 38 s (1,870 irreducible k-points) on 4 vCPUs (AMD EPYC), summing to 62 s.", "BoltzTraP2, band interpolation and Boltzmann transport (18 atoms, 9 bands, 5,239 irreducible k-points): 3.0 min on 32 vCPUs (AMD EPYC).", "Together these used 6.9 vCPU-hours."]}}